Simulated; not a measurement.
{"series": "Core levels of the products of the adsorption of SiBr4 on bare oxides", "what_changes": "the oxide", "about": "These values are gathered from the members' own records, and the series may have further members that aren't given here. A pair of members is compared in the methods that have both. The methods disagree on it if two put it in opposite orders, each by more than any stated margin, and it's otherwise too close to tell if one is within that margin. Signs are counted likewise. A percentage is null where the mean size is within the margin. Agreement between methods doesn't show that they're right.", "quantities": [{"quantity": "Si 2p3/2 binding energy from the clean face's vacuum level, in eV", "methods_and_checks": ["Plane-wave PAW DFT in VASP 6.6.1, as the difference of total energies with and without a core hole, corrected on a surface for the hole's periodic images. Each functional takes the same structure, which r²SCAN+rVV10 in our DFT code relaxed, mostly from a learned potential's proposal. Each element's binding energies are tied to one measured line, so the functionals' agreement on their size shows little, and it's their changes between members that test them. The runs have a frozen core, and on our test molecules r²SCAN's 2p shifts of Al, Si, P and S were on average 6 to 7% larger than all-electron PySCF's, by up to 0.6 eV, and some metals' were off by as large a share or more. A small shift whose initial- and final-state parts nearly cancel can be off by a larger one. A member with unlike atoms of an element gives the sort that its note names. Unless the quantity names an element, that atom can be of another element from one member to the next, as the one that binds comes first. Outside metals each face has its own zero, its vacuum level, so a change of binding energy between faces includes that of their potentials, and spectra wouldn't show it as it stands. Members can differ in their site and coverage, and their own records have the known errors."], "members": [{"member": "bare α-Al₂O₃(0001)", "note": "2p3/2 of Si in Br3Si, bonded to 3 Br, and to 3 O and Al of the surface; its sort is unchecked against measurements", "r²SCAN": 108.74, "HSE06": 108.85, "PBEsol": 108.51}, {"member": "bare monoclinic ZrO₂(-111)", "note": "2p3/2 of Si in Br3Si, bonded to 3 Br, and to O of the surface; its sort is unchecked against measurements", "r²SCAN": 108.51, "HSE06": 108.64, "PBEsol": 108.31}, {"member": "bare monoclinic HfO₂(-111)", "note": "2p3/2 of Si in Br3Si, bonded to 3 Br, and to O of the surface; its sort is unchecked against measurements", "r²SCAN": 108.71, "HSE06": 108.81, "PBEsol": 108.5}], "agreement": {"margin": 0.1, "all methods": {"on_each_member's_sign": {"agree": 3, "disagree": 0}, "on_each_pair's_order": {"agree": 2, "disagree": 0, "too_close_to_tell": 1}}, "HSE06 against r²SCAN": {"on_each_member's_sign": {"agree": 3, "disagree": 0}, "on_each_pair's_order": {"agree": 2, "disagree": 0, "too_close_to_tell": 1}, "mean_difference": 0.113, "mean_absolute_difference_as_percent_of_the_mean_size": 0.1, "mean_absolute_difference_in_changes_between_members_as_percent_of_their_mean_size": 13.0}, "PBEsol against r²SCAN": {"on_each_member's_sign": {"agree": 3, "disagree": 0}, "on_each_pair's_order": {"agree": 2, "disagree": 0, "too_close_to_tell": 1}, "mean_difference": -0.213, "mean_absolute_difference_as_percent_of_the_mean_size": 0.2, "mean_absolute_difference_in_changes_between_members_as_percent_of_their_mean_size": 13.0}}}, {"quantity": "shift from free SiBr4's Si bonded to 4 Br, in eV", "methods_and_checks": ["Plane-wave PAW DFT in VASP 6.6.1, as the difference of total energies with and without a core hole, corrected on a surface for the hole's periodic images. Each functional takes the same structure, which r²SCAN+rVV10 in our DFT code relaxed, mostly from a learned potential's proposal. Each element's binding energies are tied to one measured line, so the functionals' agreement on their size shows little, and it's their changes between members that test them. The runs have a frozen core, and on our test molecules r²SCAN's 2p shifts of Al, Si, P and S were on average 6 to 7% larger than all-electron PySCF's, by up to 0.6 eV, and some metals' were off by as large a share or more. A small shift whose initial- and final-state parts nearly cancel can be off by a larger one. A member with unlike atoms of an element gives the sort that its note names. Unless the quantity names an element, that atom can be of another element from one member to the next, as the one that binds comes first. Outside metals each face has its own zero, its vacuum level, so a change of binding energy between faces includes that of their potentials, and spectra wouldn't show it as it stands. Members can differ in their site and coverage, and their own records have the known errors."], "members": [{"member": "bare α-Al₂O₃(0001)", "note": "2p3/2 of Si in Br3Si, bonded to 3 Br, and to 3 O and Al of the surface; counted from free SiBr4's Si bonded to 4 Br; its sort is unchecked against measurements", "r²SCAN": -0.92, "HSE06": -0.88, "PBEsol": -0.97}, {"member": "bare monoclinic ZrO₂(-111)", "note": "2p3/2 of Si in Br3Si, bonded to 3 Br, and to O of the surface; counted from free SiBr4's Si bonded to 4 Br; its sort is unchecked against measurements", "r²SCAN": -1.14, "HSE06": -1.1, "PBEsol": -1.16}, {"member": "bare monoclinic HfO₂(-111)", "note": "2p3/2 of Si in Br3Si, bonded to 3 Br, and to O of the surface; counted from free SiBr4's Si bonded to 4 Br; its sort is unchecked against measurements", "r²SCAN": -0.95, "HSE06": -0.92, "PBEsol": -0.98}], "agreement": {"margin": 0.1, "all methods": {"on_each_member's_sign": {"agree": 3, "disagree": 0}, "on_each_pair's_order": {"agree": 2, "disagree": 0, "too_close_to_tell": 1}}, "HSE06 against r²SCAN": {"on_each_member's_sign": {"agree": 3, "disagree": 0}, "on_each_pair's_order": {"agree": 2, "disagree": 0, "too_close_to_tell": 1}, "mean_difference": 0.0367, "mean_absolute_difference_as_percent_of_the_mean_size": 3.7, "mean_absolute_difference_in_changes_between_members_as_percent_of_their_mean_size": 4.5}, "PBEsol against r²SCAN": {"on_each_member's_sign": {"agree": 3, "disagree": 0}, "on_each_pair's_order": {"agree": 2, "disagree": 0, "too_close_to_tell": 1}, "mean_difference": -0.0333, "mean_absolute_difference_as_percent_of_the_mean_size": 3.3, "mean_absolute_difference_in_changes_between_members_as_percent_of_their_mean_size": 13.6}}}, {"quantity": "Br 3d5/2 binding energy from the clean face's vacuum level, in eV", "methods_and_checks": ["Plane-wave PAW DFT in VASP 6.6.1, as the difference of total energies with and without a core hole, corrected on a surface for the hole's periodic images. Each functional takes the same structure, which r²SCAN+rVV10 in our DFT code relaxed, mostly from a learned potential's proposal. Each element's binding energies are tied to one measured line, so the functionals' agreement on their size shows little, and it's their changes between members that test them. The runs have a frozen core, and on our test molecules r²SCAN's 2p shifts of Al, Si, P and S were on average 6 to 7% larger than all-electron PySCF's, by up to 0.6 eV, and some metals' were off by as large a share or more. A small shift whose initial- and final-state parts nearly cancel can be off by a larger one. A member with unlike atoms of an element gives the sort that its note names. Unless the quantity names an element, that atom can be of another element from one member to the next, as the one that binds comes first. Outside metals each face has its own zero, its vacuum level, so a change of binding energy between faces includes that of their potentials, and spectra wouldn't show it as it stands. Members can differ in their site and coverage, and their own records have the known errors."], "members": [{"member": "bare α-Al₂O₃(0001)", "note": "3d5/2 of Br in Br3Si, bonded to Si, and to Al of the surface; its sort is unchecked against measurements", "r²SCAN": 75.17, "HSE06": 75.15, "PBEsol": 75.18}, {"member": "bare monoclinic ZrO₂(-111)", "note": "3d5/2 of Br, bonded to 2 Zr of the surface; its sort is unchecked against measurements", "r²SCAN": 73.4, "HSE06": 73.42, "PBEsol": 73.48}, {"member": "bare monoclinic HfO₂(-111)", "note": "3d5/2 of Br, bonded to 2 Hf of the surface; its sort is unchecked against measurements", "r²SCAN": 73.55, "HSE06": 73.55, "PBEsol": 73.62}], "agreement": {"margin": 0.1, "all methods": {"on_each_member's_sign": {"agree": 3, "disagree": 0}, "on_each_pair's_order": {"agree": 3, "disagree": 0}}, "HSE06 against r²SCAN": {"on_each_member's_sign": {"agree": 3, "disagree": 0}, "on_each_pair's_order": {"agree": 3, "disagree": 0}, "mean_difference": 0.0, "mean_absolute_difference_as_percent_of_the_mean_size": 0.0, "mean_absolute_difference_in_changes_between_members_as_percent_of_their_mean_size": 2.3}, "PBEsol against r²SCAN": {"on_each_member's_sign": {"agree": 3, "disagree": 0}, "on_each_pair's_order": {"agree": 3, "disagree": 0}, "mean_difference": 0.0533, "mean_absolute_difference_as_percent_of_the_mean_size": 0.1, "mean_absolute_difference_in_changes_between_members_as_percent_of_their_mean_size": 4.0}}}, {"quantity": "shift from free SiBr4's Br bonded to Si, in eV", "methods_and_checks": ["Plane-wave PAW DFT in VASP 6.6.1, as the difference of total energies with and without a core hole, corrected on a surface for the hole's periodic images. Each functional takes the same structure, which r²SCAN+rVV10 in our DFT code relaxed, mostly from a learned potential's proposal. Each element's binding energies are tied to one measured line, so the functionals' agreement on their size shows little, and it's their changes between members that test them. The runs have a frozen core, and on our test molecules r²SCAN's 2p shifts of Al, Si, P and S were on average 6 to 7% larger than all-electron PySCF's, by up to 0.6 eV, and some metals' were off by as large a share or more. A small shift whose initial- and final-state parts nearly cancel can be off by a larger one. A member with unlike atoms of an element gives the sort that its note names. Unless the quantity names an element, that atom can be of another element from one member to the next, as the one that binds comes first. Outside metals each face has its own zero, its vacuum level, so a change of binding energy between faces includes that of their potentials, and spectra wouldn't show it as it stands. Members can differ in their site and coverage, and their own records have the known errors."], "members": [{"member": "bare α-Al₂O₃(0001)", "note": "3d5/2 of Br in Br3Si, bonded to Si, and to Al of the surface; counted from free SiBr4's Br bonded to Si; its sort is unchecked against measurements", "r²SCAN": -1.38, "HSE06": -1.39, "PBEsol": -1.34}, {"member": "bare monoclinic ZrO₂(-111)", "note": "3d5/2 of Br, bonded to 2 Zr of the surface; counted from free SiBr4's Br bonded to Si; its sort is unchecked against measurements", "r²SCAN": -3.15, "HSE06": -3.13, "PBEsol": -3.04}, {"member": "bare monoclinic HfO₂(-111)", "note": "3d5/2 of Br, bonded to 2 Hf of the surface; counted from free SiBr4's Br bonded to Si; its sort is unchecked against measurements", "r²SCAN": -2.99, "HSE06": -2.99, "PBEsol": -2.9}], "agreement": {"margin": 0.1, "all methods": {"on_each_member's_sign": {"agree": 3, "disagree": 0}, "on_each_pair's_order": {"agree": 3, "disagree": 0}}, "HSE06 against r²SCAN": {"on_each_member's_sign": {"agree": 3, "disagree": 0}, "on_each_pair's_order": {"agree": 3, "disagree": 0}, "mean_difference": 0.00333, "mean_absolute_difference_as_percent_of_the_mean_size": 0.4, "mean_absolute_difference_in_changes_between_members_as_percent_of_their_mean_size": 1.7}, "PBEsol against r²SCAN": {"on_each_member's_sign": {"agree": 3, "disagree": 0}, "on_each_pair's_order": {"agree": 3, "disagree": 0}, "mean_difference": 0.08, "mean_absolute_difference_as_percent_of_the_mean_size": 3.2, "mean_absolute_difference_in_changes_between_members_as_percent_of_their_mean_size": 4.0}}}, {"quantity": "shift from the substrate's own line, of a surface atom that the species has changed, in eV", "methods_and_checks": ["Plane-wave PAW DFT in VASP 6.6.1, as the difference of total energies with and without a core hole, corrected on a surface for the hole's periodic images. Each functional takes the same structure, which r²SCAN+rVV10 in our DFT code relaxed, mostly from a learned potential's proposal. Each element's binding energies are tied to one measured line, so the functionals' agreement on their size shows little, and it's their changes between members that test them. The runs have a frozen core, and on our test molecules r²SCAN's 2p shifts of Al, Si, P and S were on average 6 to 7% larger than all-electron PySCF's, by up to 0.6 eV, and some metals' were off by as large a share or more. A small shift whose initial- and final-state parts nearly cancel can be off by a larger one. A member with unlike atoms of an element gives the sort that its note names. Unless the quantity names an element, that atom can be of another element from one member to the next, as the one that binds comes first. Outside metals each face has its own zero, its vacuum level, so a change of binding energy between faces includes that of their potentials, and spectra wouldn't show it as it stands. Members can differ in their site and coverage, and their own records have the known errors."], "members": [{"member": "bare α-Al₂O₃(0001)", "note": "2p3/2 of surface Al bonded to 3 O, and to Br of the species; the mean of 1 at -0.81 and 3 at 0.52 in r²SCAN; its sort is unchecked against measurements", "r²SCAN": 0.18, "HSE06": 0.24, "PBEsol": 0.25}, {"member": "bare monoclinic ZrO₂(-111)", "note": "3d5/2 of surface Zr bonded to 6 O, and to Br of the species; its sort is unchecked against measurements", "r²SCAN": -0.03, "HSE06": -0.04, "PBEsol": -0.05}, {"member": "bare monoclinic HfO₂(-111)", "note": "4f7/2 of surface Hf bonded to 6 O, and to Br of the species; its sort is unchecked against measurements", "r²SCAN": 0.01, "HSE06": 0.01, "PBEsol": 0.0}], "agreement": {"margin": 0.1, "all methods": {"on_each_member's_sign": {"agree": 1, "disagree": 0, "too_close_to_tell": 2}, "on_each_pair's_order": {"agree": 2, "disagree": 0, "too_close_to_tell": 1}}, "HSE06 against r²SCAN": {"on_each_member's_sign": {"agree": 1, "disagree": 0, "too_close_to_tell": 2}, "on_each_pair's_order": {"agree": 2, "disagree": 0, "too_close_to_tell": 1}, "mean_difference": 0.0167, "mean_absolute_difference_as_percent_of_the_mean_size": null, "mean_absolute_difference_in_changes_between_members_as_percent_of_their_mean_size": 33.3}, "PBEsol against r²SCAN": {"on_each_member's_sign": {"agree": 1, "disagree": 0, "too_close_to_tell": 2}, "on_each_pair's_order": {"agree": 2, "disagree": 0, "too_close_to_tell": 1}, "mean_difference": 0.0133, "mean_absolute_difference_as_percent_of_the_mean_size": null, "mean_absolute_difference_in_changes_between_members_as_percent_of_their_mean_size": 42.9}}}]}